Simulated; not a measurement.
{"formula": "SrLu2O4", "space_group": "Cmcm", "property": "refractive index and optical absorption", "method": {"name": "r²SCAN by independent particles, moved to HSE06's gap, without excitons, local fields, phonons or spin–orbit coupling", "program": "dft", "known_error": "In our tests on 54 crystals with direct gaps over 1.2 eV, it missed the refractive index measured below the gap by 3% on average, while Abbe numbers were about a quarter too high, and absorption near the edge was often only half the measured."}, "notes": ["r²SCAN puts lutetium's filled 4f level too high, so it may form the valence top here or mix into it, where a real crystal's doesn't.", "Coordinates of k are in the reciprocal axes of the conventional cell.", "The remaining notes are on the crystal's structure and ground state.", "The gap in r²SCAN is typically 20 to 30% too narrow, by our tests."], "caution": "The crystal's structure or ground state is in some doubt; see the notes after the results.", "values": {"refractive_index_at_long_wavelengths": 1.93, "electronic_permittivity": 3.73, "refractive_index_at_589_nm": 1.96, "refractive_index_at_589_nm_by_polarisation": {"along a": 1.99, "along b": 1.97, "along c": 1.93}, "birefringence_at_long_wavelengths": 0.054, "birefringence_at_589_nm": 0.06, "abbe_number": 46, "onset_of_direct_absorption_at_1_per_μm_eV": 5.29, "onset_above_band_gap_eV": 0.59, "onset_of_direct_absorption_at_10_per_μm_eV": 5.81, "direct_absorption_at_589_nm_per_μm": 0, "efficiency_of_an_ideal_solar_cell_0.5_μm_thick_by_direct_absorption_percent": 0.0}, "structure": {"cell": {"a": 3.295, "b": 10.907, "c": 10.968}, "sites": [["Sr", "4c", 0, 0.113, 0.25], ["Lu", "8f", 0, 0.3667, 0.0721], ["O", "4a", 0, 0, 0], ["O", "4c", 0, 0.4487, 0.25], ["O", "8f", 0, 0.2639, 0.6077]], "relaxed_in": "r²SCAN", "starting_structure": "a calculated one from the Materials Project"}, "ground_state": {"method": "r²SCAN", "program": "dft", "energy_above_hull_meV_per_atom": 33, "magnetic_order": "none"}, "notes_on_the_results": {"notes": ["Every transition is moved up by 1.24 eV, which makes the least direct gap 4.81 eV, as in HSE06. The band gap in HSE06 is 4.70 eV, and without phonons nothing is absorbed between the two.", "The transition across r²SCAN's least direct gap, at the zone-boundary point k = (0, 1, 0), is forbidden or nearly so: its Kane energy 2|p|²/m is under 0.01 eV. The first transition at that point whose mean Kane energy is 1 eV or more lies 0.73 eV higher.", "Direct absorption that is under 1 per μm, but can still matter in a thick piece, begins at the least direct gap of 4.81 eV.", "Some polarisation reaches 1 per μm at 5.23 eV, and at 5.45 eV all of them do, a spread of 0.22 eV. By axis, it is first reached at 5.27 eV along a, 5.23 eV along b and 5.45 eV along c.", "Up to 12 eV, the mean ε₂, smoothed, has peaks of 4.8 at 8.0 eV and 4.9 at 9.8 eV.", "The onsets share the error of HSE06's gap. In our tests on crystals other than halides to which it gave 4 to 6 eV, HSE06 missed 14 measured band gaps by 0.4 eV on average, nearly always too narrow, and 28 edges of absorption by as much, either way.", "The remaining notes are on the crystal's structure and ground state.", "The crystal lies 33 meV per atom above another structure of this formula, one from the Materials Project in space group Pnma."]}, "run_times": {"this_property": ["HSE06 single point with band energies (14 atoms, 24 k-points, bands at 2 k-points): 16 s on 16 vCPUs (AMD EPYC).", "r²SCAN single point with independent-particle optics, 2 runs (14 atoms, 80 k-points): 21 s (1 k-point for the optics, 55 empty bands) and 4.5 min (73 empty bands) on 4 vCPUs (AMD EPYC).", "Together these used 24 vCPU-minutes."]}}